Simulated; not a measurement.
{"film": "amorphous In–Ga oxide (In:Ga = 2:1)", "defect": "one added H", "method": "Plane-wave PAW DFT in VASP 6.6.1, with the potentials In_d, Ga_d_GW, Zn, O and H, at 450 eV, in a periodic amorphous cell of about 72 metal atoms, made self-consistent at the one k-point (¼, ¼, ¼). Each run begins with a rough one in PBEsol, which in a charged cell gives a BRMIX warning, as it starts from neutral atoms. Every run is a single point at a structure that r²SCAN relaxed in our DFT code, in a cell that a learned potential had quenched. A defect's structure is a minimum from a search about one site. It needn't be the lowest there, nor its charge the stable one. The cell has one defect for about 100 O, and a uniform background cancels any charge. Its O are matched to the perfect film's by the least movement, which also names any vacant site, and a distance from the defect is from the nearest of that site and its H. r²SCAN and LAK are meta-GGAs, and HSE06 is a screened hybrid. A shift is a core electron's binding energy, as XPS sees it, less its element's mean in the perfect cell. An initial-state shift has no hole, and is that of the depth of r²SCAN's 1s level, for the metals too. A shift with the hole comes from the cost in total energy of taking an electron from one atom's O 1s, In 3d, Ga 2p or Zn 2p shell and out of the cell, while the valence electrons relax, without spin, and the atoms and the other core electrons are held. That cost less the 1s level's depth is set against its mean over eight O, or two atoms of that metal, drawn at random from the perfect cell, and the difference is added to the initial-state shift. A defect's cell is aligned with the perfect one on the levels of the half of the atoms that lie furthest from the defect. The atoms described are any hydroxyl's O, the nearest metal to any H on metal and, where electrons are trapped, the nearby metal or pair of metals whose spheres gain most s electrons in r²SCAN. Beside an H, those must also match the metals that hold the electrons in our DFT code. If that leaves no O or no metal, the most changed one is added, which is that within 4 Å whose 1s level the defect moves most, up or down. In, Ga and Zn count as bonded to O within 2.65, 2.35 and 2.5 Å, and to H within 2.45, 2.2 and 2.25, and H to O within 1.3.", "film's_making": "The film is modelled by 8 cubic, periodic and stoichiometric cells of 180 atoms, with no surface and no hydrogen of their own. A learned potential cooled each from a melt, at 10 K/ps from 1,900 to 700 K, at no pressure. r²SCAN relaxed the cells to zero pressure, though a cube keeps a shear stress of about 1 GPa, and aged them: it put a vacancy (neutral, and +2) or a proton at each O, or a hydride beside each metal atom, relaxed, undid that and relaxed again, and kept any form that was over 0.04 eV lower with no O–O or metal–metal bond. A wider search can still find lower ones. A sputtered or ALD film isn't made so, and its structure may differ.", "known_errors": "An initial-state shift can have the wrong sign beside a defect: in our first 450 or so defects, r²SCAN's hole added 0.4 to 1.0 eV at a hydroxyl, and took 0.3 to 1.0 eV from a metal with trapped electrons, 0.2 ± 0.1 from a hydride's metal and 0.1 ± 0.2 from an O beside a vacancy. Beside a charged defect that was alone, with no free carriers, the shifts would be roughly 0.2 eV higher for each positive charge and lower for each negative one, which can be 100% of them, and that isn't added. The few drawn atoms leave the zero of the shifts with a hole unsure by about 0.04 eV, or 8% of a shift of 0.5 eV. In five defects' cells, a cutoff of 600 eV or four k-points moved r²SCAN's shifts by at most 0.01 eV, or 2% of their mean size. Between gases, such shifts were within about 5% of those of PySCF with all electrons, though each metal had only two or three gases. No larger cell was tried, and no second code has repeated a film.", "lab_check": "Against hydroxyls' measured O 1s shifts in eight crystalline hydroxides and oxyhydroxides, r²SCAN's were 14% (0.16 eV) off on average, mostly too small, which passes our bar of 25%. LAK's and HSE06's were 12% off. In amorphous InGaZnO₄, ZnGa₂O₄ and ZnAl₂O₄, seven separations of O 1s from a metal's line, less the same in that metal's own oxide, were 92% (0.23 eV) off in r²SCAN, which misses that bar, though the sources themselves scatter by 0.1 to 0.3 eV. The shifts of metal–metal bonds in GaSe and InSe had the right sign and were 33% too small, but are too few for a test. No shift at a vacancy or a hydride was checked.", "series": "XPS shifts: added H atoms in amorphous In–Ga oxide (In:Ga = 2:1)", "cell": {"name": "cell 6, site 115", "atoms_with_no_defect": "In48 Ga24 O108", "side_Å": 13.28, "film's_density_g/cm³": 6.44}, "charge": "−1", "hydrogen_is": "H on metal", "atoms_within_4_Å_of_the_defect_or_described_below,_by_their_numbers_in_this_cell,_xyz_in_Å": "H 180: 0.00 0.00 0.00; Ga 58: 1.04 0.40 1.12; In 44: -2.06 -0.36 0.92; O 85: -0.94 1.62 1.64; O 146: 2.50 -0.67 0.69; O 142: -0.41 0.86 -2.52; O 145: -1.18 -2.16 1.35; In 25: -1.36 2.27 -1.23; O 90: -2.73 0.74 -0.71; O 75: 1.91 2.05 1.04; O 128: 1.42 -1.91 -1.93; O 99: 1.29 -0.29 2.82; O 115: 0.34 3.27 -0.76; In 46: 2.14 2.43 -1.25; O 89: 2.76 0.60 -2.08; In 29: 1.14 -0.47 -3.33; In 10: 3.25 -1.46 -1.00; Ga 51: 0.52 -3.39 -1.42; O 163: -1.30 -3.19 -1.50; O 74: 1.40 -3.52 0.26; In 40: 0.33 3.57 1.35; Ga 53: -1.84 0.13 -3.42", "about_this_form": ["This form came from a search for H on metal, which usually isn't the lowest at this charge: in r²SCAN a hydroxyl beside a metal–metal bond is often lower.", "The film doesn't go back once this defect is undone, so its changes include a lasting rearrangement."], "atoms": [{"line": "O 1s of atom 145", "is": "the most changed O within 4 Å", "neighbours_(and_how_many_O_each_metal_has)": "In at 2.05 Å (5 O), In at 2.09 Å (5 O), In at 2.19 Å (6 O)", "from_the_defect_Å": 2.8, "in_the_perfect_film": "Ga at 1.95 Å (5 O), In at 2.04 Å (5 O), In at 2.13 Å (5 O)", "moved_from_there_Å": 1.3, "initial-state_shift_in_r²SCAN_eV": -0.63, "of_which_the_change_from_the_perfect_film_eV": -0.65, "shift_with_the_hole_eV": {"r²SCAN": -0.68, "LAK": -0.68, "HSE06": -0.7}}, {"line": "Ga 2p of atom 58", "is": "the nearest metal to an H on metal", "neighbours": "O at 1.85, 1.87 and 1.87 Å; H at 1.58 Å; nearest metal Ga at 2.88 Å", "from_the_defect_Å": 1.58, "in_the_perfect_film": "O at 1.86, 1.92, 1.94, 1.95 and 2.09 Å; nearest metal Ga at 2.86 Å", "moved_from_there_Å": 0.38, "initial-state_shift_in_r²SCAN_eV": -0.07, "of_which_the_change_from_the_perfect_film_eV": -0.1, "shift_with_the_hole_eV": {"r²SCAN": -0.23, "LAK": -0.24, "HSE06": -0.26}}], "other_atoms_within_4_Å": {"columns": "the atom (and its neighbours), its distance from the defect in Å, its initial-state shift in r²SCAN, and the change in that from the perfect film, in eV", "rows": ["In 44 (5 O and 1 H, was 5 O) 2.28 0.19 0.16", "O 85 (In2Ga, was In2Ga2) 2.49 -0.11 -0.39", "O 146 (InGa2) 2.68 -0.53 0.06", "O 142 (In2Ga) 2.70 -0.04 -0.06", "In 25 (5 O) 2.92 -0.07 -0.02", "O 90 (In3) 2.92 0.08 -0.05", "O 75 (In3Ga) 2.99 0.02 0.04", "O 128 (In2Ga) 3.06 -0.38 0.15", "O 99 (InGa2) 3.11 -0.03 0.23", "O 115 (In3) 3.38 -0.23 -0.13", "In 46 (5 O) 3.47 0.25 0.09", "O 89 (In3Ga) 3.51 0.66 0.18", "In 29 (6 O) 3.55 0.12 0.08", "In 10 (5 O, was 6 O) 3.71 -0.17 0.12", "Ga 51 (4 O) 3.71 -0.29 0.12", "O 163 (In2Ga) 3.76 -0.26 -0.16", "O 74 (In2Ga) 3.79 0.16 0.06", "In 40 (6 O) 3.83 0.11 -0.02", "Ga 53 (4 O) 3.88 0.12 -0.04"]}, "initial-state_shifts_in_r²SCAN_of_the_cell's_108_O": {"mean_change_from_the_perfect_film_of_the_12_within_4_Å_eV": -0.06, "greatest_eV": {"here": 0.86, "at_the_same_sites_in_the_perfect_film": 0.8}, "number_over_+0.8_eV": {"here": 2, "at_the_same_sites_in_the_perfect_film": 0}}, "rough_addition_to_the_shifts_beside_the_defect_if_it_were_alone,_with_no_background_or_free_carriers,_as_a_point_charge_in_the_film's_calculated_static_permittivity_eV": -0.17, "mean_seconds_for_one_hole_on_16_vCPUs,_with_the_last_two_starting_from_r²SCAN's_orbitals": {"the start in PBEsol": 294, "r²SCAN": 419, "LAK": 536, "HSE06": 2508}, "run_times": ["r²SCAN ground state, with core levels and field gradients, in VASP, 2 runs (180 to 181 atoms): 545 to 583 s each on 16 vCPUs (AMD EPYC, Intel Xeon).", "single points with a core hole in r²SCAN, then LAK, then HSE06, in VASP, 2 runs (181 atoms): 3,367 to 4,150 s each on 16 vCPUs (AMD EPYC, Intel Xeon).", "LAK ground state, with core levels and field gradients, in VASP (181 atoms): 824 s on 16 vCPUs (AMD EPYC).", "HSE06 ground state, with core levels and field gradients, in VASP (181 atoms): 3,104 s on 16 vCPUs (AMD EPYC)."]}